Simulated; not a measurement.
{"formula": "CaB2TeO6", "space_group": "R-3", "property": "refractive index and optical absorption", "method": {"name": "r²SCAN by independent particles, moved to HSE06's gap, without excitons, local fields, phonons or spin–orbit coupling", "program": "dft", "known_error": "In our tests on 54 crystals with direct gaps over 1.2 eV, it missed the refractive index measured below the gap by 3% on average, while Abbe numbers were about a quarter too high, and absorption near the edge was often only half the measured."}, "notes": ["If p, d or f levels of Te form a band edge, spin–orbit coupling mixes them, which can shrink the spread between polarisations.", "Coordinates of k are in the reciprocal axes of the conventional cell.", "The remaining notes are on the crystal's structure and ground state.", "The gap in r²SCAN is typically 20 to 30% too narrow, by our tests.", "With spin–orbit coupling a gap in r²SCAN is usually too narrow, so it needn't be nearer the real one than the gap without."], "caution": "Some of these results are doubtful; see the notes after them.", "values": {"refractive_index_at_long_wavelengths": 2.02, "electronic_permittivity": 4.07, "refractive_index_at_589_nm": 2.09, "refractive_index_at_589_nm_by_polarisation": {"across c": 2.14, "along c": 1.98}, "birefringence_at_long_wavelengths": 0.125, "birefringence_at_589_nm": 0.152, "abbe_number": 20, "onset_of_direct_absorption_at_1_per_μm_eV": 4.17, "onset_above_band_gap_eV": 0.01, "onset_of_direct_absorption_at_10_per_μm_eV": 4.26, "direct_absorption_at_589_nm_per_μm": 0, "efficiency_of_an_ideal_solar_cell_0.5_μm_thick_by_direct_absorption_percent": 0.0}, "structure": {"cell": {"a": 4.964, "c": 16.584}, "sites": [["Ca", "3a", 0, 0, 0], ["B", "6c", 0, 0, 0.2437], ["Te", "3b", 0, 0, 0.5], ["O", "18f", 0.0145, 0.2846, 0.2452]], "relaxed_in": "r²SCAN", "starting_structure": "a calculated one from the Open Quantum Materials Database"}, "ground_state": {"method": "r²SCAN", "program": "dft", "energy_above_hull_meV_per_atom": 116, "magnetic_order": "none"}, "notes_on_the_results": {"notes": ["Every transition is moved up by 0.76 eV, which makes the least direct gap 4.17 eV, as in HSE06. That is also its band gap, to within 0.02 eV.", "The transition across r²SCAN's least direct gap, at the zone-boundary point k = (0.5, 0, 0.5), is allowed: its Kane energy 2|p|²/m is 1.30 eV, as a mean over polarisations (1.9 across c and 0.01 along c).", "Some polarisation reaches 1 per μm at 4.17 eV, and at 4.46 eV all of them do, a spread of 0.28 eV. By axis, it is first reached at 4.17 eV across c and 4.46 eV along c.", "Up to 11 eV, the mean ε₂, smoothed by 0.1 eV, has 5 peaks, of which the lowest in energy and the most prominent are 6.1 at 4.7 eV, 4.5 at 5.6 eV, 6.6 at 7.4 eV and 4.6 at 8.1 eV.", "Spin–orbit coupling, which is left out, narrows the least direct gap by 0.14 eV, and may move the onsets by as much.", "The onsets share the error of HSE06's gap. In our tests on crystals other than halides to which it gave 4 to 6 eV, HSE06 missed 14 measured band gaps by 0.4 eV on average, nearly always too narrow, and 28 edges of absorption by as much, either way."]}, "run_times": {"this_property": ["HSE06 single point with band energies (10 atoms, 50 k-points, bands at 3 k-points): 8 s on 16 vCPUs (AMD EPYC).", "r²SCAN single point with independent-particle optics (10 atoms, 196 k-points, 67 bands, k·p interpolation between the k-points): 23 s on 4 vCPUs (AMD EPYC).", "r²SCAN single point with independent-particle optics (10 atoms, 196 k-points, 1 k-point for the optics, 21 empty bands): 10 s on 4 vCPUs (AMD EPYC).", "Together these used 4.3 vCPU-minutes."]}}